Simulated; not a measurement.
{"formula": "Bi3AuO6", "space_group": "P2/m", "property": "surface energy and band edges", "of": {"face": "(1 0 -1)", "termination": "half a plane of Bi, with 2 O at 0.86 Å beneath it as cut"}, "method": {"name": "r²SCAN on a slab, with HSE06 for the band edges that are marked so", "program": "dft", "known_error": "In our tests on ten faces, ionisation energies were on average 0.4 eV off in HSE06 and 0.8 in r²SCAN, and up to 1.1 and 1.7 too low (MgO), and seven faces' affinities 0.3 and 0.4 eV off on average, and up to 0.9 and 1.2; the surface energy is untested."}, "notes": ["The band edges are the crystal's own, and leave out the face's states in the gap.", "The cut leaves half of one plane on each side, and a face that ends in a whole plane can have very different values.", "The cut breaks 19.1 Bi–O (2.49 to 2.66 Å) bonds per nm², for the two new faces together.", "The slab is bare and stoichiometric. A learned potential (PET-OMat) chose its cut and starting positions, from which r²SCAN relaxed it, with its middle held. A reconstruction may have been missed.", "The remaining notes are on the crystal's structure and ground state.", "In our tests on compounds of Rh, Ir, Pd, Pt or Au with oxygen or a halogen, the gap in r²SCAN was typically 30 to 50% narrower than HSE06's, which may itself be too wide."], "caution": "Some of these results are doubtful; see the notes after them.", "values": {"surface_energy_J_per_m2": 0.37, "ionisation_energy_eV": 5.33, "electron_affinity_eV": 3.86, "ionisation_energy_hse06_eV": 5.88, "electron_affinity_hse06_eV": 3.5, "gap_at_face_eV": 1.36, "filled_surface_states_above_valence_top_eV": 0.1, "tensile_surface_stress_averaged_over_directions_N_per_m": 0.2, "outer_atoms_move_out_from_slab_middle_A": {"Bi": -0.03}}, "structure": {"cell": {"a": 3.981, "b": 5.66, "c": 6.98, "beta": 100.2}, "sites": [["Bi", "1a", 0, 0, 0], ["Bi", "2n", 0.3904, 0.5, 0.7389], ["Au", "1c", 0, 0, 0.5], ["O", "2j", 0.5, 0.2674, 0], ["O", "4o", 0.0679, 0.2424, 0.3016]], "relaxed_in": "r²SCAN", "starting_structure": "a calculated one, made by putting other elements into a structure from the Materials Project or the Crystallography Open Database and relaxing it with the learned potential PET-OMat", "slab": {"atoms": 100, "thickness_A": 18.5, "surface_cell": {"a": 7.4, "b": 11.32, "gamma": 90.0}}}, "ground_state": {"method": "r²SCAN", "program": "dft", "energy_above_hull_meV_per_atom": 24, "magnetic_order": "none"}, "notes_on_the_results": {"notes": ["The surface stress isn't converged with thickness: a thinner slab gives 0.7 N/m.", "The values leave out spin–orbit coupling, which takes the crystal's gap from 1.47 to 1.46 eV, and can move both band edges.", "The remaining notes are on the crystal's structure and ground state.", "The crystal's relaxation began in space group P-1 with 10 atoms in the primitive cell, and ended within 0.03 Å of the higher symmetry of space group P2/m."]}, "run_times": {"this_property": ["The learned potential PET-OMat, first guess at the structure, which DFT may not use (10 atoms): 9 s on 4 vCPUs (AMD EPYC).", "The learned potential PET-OMat, screening and relaxations of candidate slabs, 3 runs (at most 128 atoms): from 2.1 min (1 face) to 10 min (14 faces) on 16 vCPUs (AMD EPYC), summing to 15 min.", "r²SCAN relaxation in a fixed cell (40 atoms, 9 k-points, cell with vacuum, 7 steps): 48 s on 4 vCPUs (AMD EPYC 9R45).", "r²SCAN relaxation in a fixed cell (60 atoms, 6 k-points, cell with vacuum, 7 steps): 36 s on 16 vCPUs (AMD EPYC).", "r²SCAN single point, 4 runs: from 10 s (20 atoms, 42 k-points) to 1.9 min (60 atoms, 6 k-points, cell with vacuum) on 4 vCPUs, summing to 2.9 min.", "r²SCAN relaxation in a fixed cell, 4 runs (cell with vacuum): from 42 s (60 atoms, 6 k-points, 8 steps) to 2.4 min (100 atoms, 6 k-points, 12 steps) on 16 vCPUs (AMD EPYC), summing to 5.4 min.", "r²SCAN single point, 6 runs: from 8 s (20 atoms, 56 k-points) to 71 s (100 atoms, 8 k-points, cell with vacuum) on 16 vCPUs (AMD EPYC), summing to 3.2 min.", "r²SCAN single point (40 atoms, 4 k-points, cell with vacuum): 30 s on 4 vCPUs (AMD EPYC).", "r²SCAN single point with band energies, 3 runs (cell with vacuum): from 46 s (60 atoms, 9 k-points, bands at 20 k-points) to 2.2 min (100 atoms, 8 k-points, bands at 22 k-points) on 16 vCPUs (AMD EPYC), summing to 4.8 min.", "r²SCAN single point with band energies, 2 runs (10 atoms, bands at 1 k-point): 11 s (54 k-points) and 16 s (108 k-points) on 4 vCPUs (AMD EPYC).", "HSE06 single point with band energies (10 atoms, 108 k-points, bands at 4 k-points): 24 s on 16 vCPUs (AMD EPYC).", "HSE06 single point, 2 runs (4 k-points, cell with vacuum): 50 s (40 atoms) and 2.2 min (60 atoms) on 16 vCPUs (AMD EPYC).", "Together these used 9.0 vCPU-hours.", "These runs were for 3 cuts of its faces together."]}}